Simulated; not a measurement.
{"formula": "ZnIn2Te2Se2", "space_group": "P1", "property": "Raman spectrum", "method": {"name": "harmonic modes at Γ, from force constants by displacements in r²SCAN+rVV10, and Born charges and Raman tensors by perturbation theory in r²SCAN, with Placzek's formula for a powder's areas at 532 nm and 300 K, off resonance", "program": "The DFT code, with our own scripts for the modes, their symmetries and their areas", "known_error": "In our tests on 40 insulators, half of 110 measured Raman lines were met within 1.4%, and nine in ten within 7%; the line of largest area was the one that is measured strongest in 8 of 10 crystals (whose spectra we took from memory), and no efficiency was set against a measured one."}, "notes": ["Strongest means of largest area. Widths aren't calculated, and a narrow line may stand taller.", "Only a few kinds of bond are examined in naming a mode's motion, so it may also stretch others.", "Stability away from Γ wasn't calculated.", "The values leave out spin–orbit coupling.", "The remaining notes are on the crystal's structure and ground state.", "The gap in r²SCAN+rVV10 is typically 20 to 30% too narrow, by our tests.", "With spin–orbit coupling a gap in r²SCAN+rVV10 is usually too narrow, so it needn't be nearer the real one than the gap without."], "caution": "Some of these results are doubtful; see the notes after them.", "structure": {"cell": {"a": 5.873, "b": 5.975, "c": 7.273, "alpha": 113.28, "beta": 113.78, "gamma": 89.95}, "sites": [["Zn", "1a", 0, 0, 0], ["In", "1a", 0.5018, 0.4708, 0.0062], ["In", "1a", 0.7307, 0.2332, 0.5034], ["Te", "1a", 0.1323, 0.6365, 0.7302], ["Te", "1a", 0.9264, 0.8531, 0.2739], ["Se", "1a", 0.344, 0.367, 0.2568], ["Se", "1a", 0.6118, 0.0805, 0.7504]], "relaxed_in": "r²SCAN+rVV10", "starting_structure": "a calculated one from the Open Quantum Materials Database"}, "values": {"lines_allowed_by_symmetry": 18, "strongest_line_cm-1": 117, "strongest_line_percent_of_area": 48, "strongest_line_efficiency_1e-9_per_cm_per_sr": 8700, "total_efficiency_1e-9_per_cm_per_sr": 18000, "lines": [{"frequency_cm-1": 58, "symmetry": "A", "area_percent_of_strongest": 3, "kinetic_energy_and_motion": "Te 39%, In 38%"}, {"frequency_cm-1": 58, "symmetry": "A", "area_percent_of_strongest": 5, "kinetic_energy_and_motion": "In 41%, Te 32%, Se 18%"}, {"frequency_cm-1": 68, "symmetry": "A", "area_percent_of_strongest": 5, "kinetic_energy_and_motion": "In 34%, Te 24%, Zn 24%"}, {"frequency_cm-1": 74, "symmetry": "A", "area_percent_of_strongest": 7, "kinetic_energy_and_motion": "Te 30%, In 28%, Se 22%"}, {"frequency_cm-1": 76, "symmetry": "A", "area_percent_of_strongest": 20, "kinetic_energy_and_motion": "Te 40%, In 24%, Zn 19%"}, {"frequency_cm-1": 91, "symmetry": "A", "area_percent_of_strongest": 14, "kinetic_energy_and_motion": "In 43%, Se 40%"}, {"frequency_cm-1": 117, "symmetry": "A", "area_percent_of_strongest": 100, "kinetic_energy_and_motion": "Se 53%, Te 44%"}, {"frequency_cm-1": 146, "symmetry": "A", "area_percent_of_strongest": 25, "kinetic_energy_and_motion": "Te 63%, Se 22%"}, {"frequency_cm-1": 155, "symmetry": "A", "area_percent_of_strongest": 2, "kinetic_energy_and_motion": "Te 65%, Se 18%"}, {"frequency_cm-1": 164, "symmetry": "A", "area_percent_of_strongest": 5, "kinetic_energy_and_motion": "Te 51%, In 45%"}, {"frequency_cm-1": 167, "symmetry": "A", "area_percent_of_strongest": 4, "kinetic_energy_and_motion": "Zn 62%, Te 28%"}, {"frequency_cm-1": 172, "symmetry": "A", "area_percent_of_strongest": 3, "kinetic_energy_and_motion": "In 51%, Te 31%"}, {"frequency_cm-1": 176, "symmetry": "A", "area_percent_of_strongest": 7, "kinetic_energy_and_motion": "Zn 40%, In 24%, Se 23%"}, {"frequency_cm-1": 188, "symmetry": "A", "area_percent_of_strongest": 2, "kinetic_energy_and_motion": "Se 53%, In 37%; stretches In–Se"}, {"frequency_cm-1": 194, "symmetry": "A", "area_percent_of_strongest": 1, "kinetic_energy_and_motion": "Se 62%, In 32%; stretches In–Se"}, {"frequency_cm-1": 196, "symmetry": "A", "area_percent_of_strongest": 3, "kinetic_energy_and_motion": "In 37%, Se 36%, Zn 24%; stretches In–Se"}, {"frequency_cm-1": 202, "symmetry": "A", "area_percent_of_strongest": 1, "kinetic_energy_and_motion": "Se 57%, In 30%; stretches In–Se"}, {"frequency_cm-1": 207, "symmetry": "A", "area_percent_of_strongest": 2, "kinetic_energy_and_motion": "Se 59%, Zn 22%; stretches Zn–Se and In–Se"}], "optical_modes_by_where_symmetry_allows_them": {"Raman and infrared": "18A"}, "mean_electronic_permittivity": 7.89}, "ground_state": {"method": "r²SCAN+rVV10", "program": "dft", "energy_above_hull_meV_per_atom": 10, "magnetic_order": "none"}, "notes_on_the_results": {"notes": ["In the vibration at 117 cm⁻¹, with the largest move of an atom taken as 0.1 Å, the first-order changes of length include +0.03 Å for Zn–Se (2.46 to 2.47 Å long), +0.02 to +0.03 Å for In–Se (2.61 to 2.62 Å long), +0.04 to +0.05 Å for Zn–Te (2.65 Å long) and +0.02 to +0.05 Å for In–Te (2.79 to 2.80 Å long).", "For the three strongest lines, the sites with at least 15% of the kinetic energy are: Se2 (27%), Se1 (25%), Te1 (22%) and Te2 (22%) in the A line at 117 cm⁻¹; Te1 (32%) and Te2 (32%) in the A line at 146 cm⁻¹; Te2 (22%), Zn (19%), Te1 (18%) and In1 (16%) in the A line at 76 cm⁻¹. An element's sites are numbered in the structure's order.", "With a least direct gap of only 1.24 eV in r²SCAN+rVV10, the Raman strengths are rough, and in our test a gap of 1.2 eV gave ZnO the wrong strongest line. They grow fast as a gap narrows, so any error in the gap shows in them, and a laser of 2.33 eV that is near the real gap, or above it, gives other strengths, by resonance.", "Polar modes are given at their transverse frequencies, with only the Raman area that is scattered within about 15 cm⁻¹ of those. Their longitudinal and oblique waves scatter at other frequencies, up to 225 cm⁻¹, and are left out of the lines, the total and the shares."]}, "run_times": {"this_property": ["r²SCAN+rVV10 finite-difference Γ-point phonons with their ground state (7 atoms, 150 k-points): 5.6 min on 16 vCPUs (AMD EPYC).", "r²SCAN DFPT permittivity and Born charges with their ground state (7 atoms, 150 k-points, 567-point k-mesh for the density and further k-points of its own for the field's response): 3.6 min on 16 vCPUs (AMD EPYC).", "r²SCAN DFPT Raman tensors and χ⁽²⁾ with their ground state (7 atoms, 4×4×4 k-mesh, 990-point k-mesh for the density and further k-points of its own for the field's response): 31 min on 16 vCPUs (AMD EPYC).", "Together these used 11 vCPU-hours."]}}